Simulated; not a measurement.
{"formula": "Er3GaS6", "space_group": "Cmc2_1", "property": "Pockels effect", "method": {"name": "r²SCAN perturbation theory for χ⁽²⁾, the Raman tensors, the Born charges and the vibrations at Γ, in a clamped cell at 0 K and at low optical frequency", "program": "Our DFT code, with our own scripts for combining those by Veithen, Gonze and Ghosez's formula", "known_error": "In our tests on ten bulk crystals with gaps over 1.5 eV in r²SCAN, a main entry was typically 16% from the measured one and 0.6 to 1.3 times it, but three or four times off against films of AlN and GaN, and other entries were rougher."}, "notes": ["r is in Voigt's notation, with x, y and z along a, b and c. Symmetry gives the entries that aren't listed, and all change sign in the inverted crystal.", "Each largest value is over all polarisations of the light and directions of the field. The field's sense, which isn't given, is the one that makes r positive, and its parts' signs follow that.", "A field E changes the refractive index n by −n³rE/2.", "The tests that give the known error had no compound of Er.", "The remaining notes are on the crystal's structure and ground state.", "Er is calculated as trivalent, with its 4f electrons held in the core, so their moment and levels are left out. Its PAW file is pslibrary's, regenerated with an added f projector that was set by agreement with VASP.", "The gap in r²SCAN is usually too narrow, but the 4f levels that are left out, above all Pr's and Tb's, can really lie inside a wide gap, and make the real one narrower still."], "values": {"largest_r_pm_per_V": 2.54, "largest_n3r_pm_per_V": 38.7, "largest_n3r_over_the_permittivity_along_the_field_pm_per_V": 3.06, "of_the_largest_r": {"light_polarised": "along c", "field": "along c", "electrons_part_pm_per_V": 1.07, "ions_part_pm_per_V": 1.48, "clamped_permittivity_along_the_field": 12.6, "vibrations_that_give_most": [{"frequency_cm-1": 233, "part_pm_per_V": 1.12, "kinetic_energy": "87% on S"}, {"frequency_cm-1": 255, "part_pm_per_V": 0.49, "kinetic_energy": "90% on S"}, {"frequency_cm-1": 114, "part_pm_per_V": 0.47, "kinetic_energy": "38% on S, 33% on Ga and 29% on Er"}]}, "r_pm_per_V": {"r33": 2.54, "r23": -1.69, "r42": -1.33, "r13": -0.89, "r51": -0.83}, "electrons_parts_pm_per_V": {"r33": 1.07, "r23": -0.86, "r42": -0.82, "r13": -0.64, "r51": -0.63}, "ions_parts_pm_per_V": {"r33": 1.48, "r23": -0.83, "r42": -0.52, "r13": -0.25, "r51": -0.21}, "refractive_indices_for_light_polarised": {"along a": 2.46, "along b": 2.419, "along c": 2.479}}, "structure": {"cell": {"a": 10.581, "b": 13.147, "c": 6.39}, "sites": [["Er", "4a", 0, 0.0975, 0], ["Er", "8b", 0.1849, 0.4006, 0.09], ["Ga", "4a", 0, 0.2987, 0.6259], ["S", "4a", 0, 0.2826, 0.2739], ["S", "4a", 0, 0.4596, 0.7726], ["S", "8b", 0.1659, 0.232, 0.8067], ["S", "8b", 0.1628, 0.0311, 0.2936]], "relaxed_in": "r²SCAN", "starting_structure": "a measured one from the Crystallography Open Database"}, "ground_state": {"method": "r²SCAN", "program": "our DFT code", "energy_above_hull_meV_per_atom": 0, "magnetic_order_without_4f_moments": "none"}, "notes_on_the_results": {"notes": ["The electrons' response keeps r²SCAN's own gap, which is about 2.6 eV on its k-mesh, though a mesh can miss the band edges. The cell is clamped, as above its acoustic resonances, so the part that a piezoelectric strain adds is left out.", "The product n³r is largest for about the same light and field as r.", "The ratio of n³r to the clamped permittivity along the field is largest for about the same light and field as r."]}, "run_times": {"this_property": ["Our DFT code, r²SCAN DFPT Raman tensors and χ⁽²⁾ with their ground state (20 atoms, 36 k-points, 6×6×6 k-mesh for the field's response in a reduced basis): 19 min on 16 vCPUs (AMD EPYC).", "Our DFT code, r²SCAN DFPT Γ-point phonons, permittivity and Born charges with their ground state (20 atoms, 48 k-points, 288-point k-mesh for the field's response in a reduced basis): 9.4 min on 16 vCPUs (AMD EPYC).", "Together these used 7.5 vCPU-hours."]}}